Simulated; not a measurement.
{"formula": "GeBrF", "space_group": "P2_1/m", "property": "refractive index and optical absorption", "method": {"name": "r²SCAN+rVV10 by independent particles, moved to HSE06's gap, without excitons, local fields, phonons or spin–orbit coupling", "program": "dft", "known_error": "In our tests on 54 crystals with direct gaps over 1.2 eV, it missed the refractive index measured below the gap by 3% on average, while Abbe numbers were about a quarter too high, and absorption near the edge was often only half the measured."}, "notes": ["Local fields would lower the index and the absorption most for light polarised perpendicular to its chains.", "The onsets share the error of HSE06's gap. In our tests on 31 oxides and halides of Zn, Cd, Ga, In, Ge, Sn or Sb, HSE06's gap was nearly always narrower than the measured one, by 0.55 eV on average.", "Coordinates of k are in the reciprocal axes of the conventional cell.", "The remaining notes are on the crystal's structure and ground state.", "The gap of a halide in r²SCAN+rVV10 is typically 25 to 35% too narrow, by our tests."], "caution": "The crystal's structure or ground state is in some doubt; see the notes after the results.", "structure": {"cell": {"a": 5.019, "b": 5.426, "c": 5.9, "beta": 120.97}, "sites": [["Ge", "2e", 0.3322, 0.25, 0.172], ["Br", "2e", 0.2835, 0.25, 0.5688], ["F", "2a", 0, 0, 0]], "relaxed_in": "r²SCAN+rVV10", "starting_structure": "a calculated one from the Alexandria database"}, "values": {"refractive_index_at_long_wavelengths": 2.08, "electronic_permittivity": 4.37, "refractive_index_at_589_nm": 2.18, "refractive_index_at_589_nm_by_polarisation": {"perpendicular to the bc plane": 1.94, "along b": 2.14, "along c": 2.47}, "birefringence_at_long_wavelengths": 0.435, "birefringence_at_589_nm": 0.53, "abbe_number": 15, "onset_of_direct_absorption_at_1_per_μm_eV": 3.62, "onset_above_band_gap_eV": 0.31, "onset_of_direct_absorption_at_10_per_μm_eV": 4.1, "direct_absorption_at_589_nm_per_μm": 0, "efficiency_of_an_ideal_solar_cell_0.5_μm_thick_by_direct_absorption_percent": 0.7}, "ground_state": {"method": "r²SCAN+rVV10", "program": "dft", "energy_above_hull_meV_per_atom": 40, "magnetic_order": "none"}, "notes_on_the_results": {"notes": ["Every transition is moved up by 0.59 eV, which makes the least direct gap 3.62 eV, as in HSE06. The band gap in HSE06 is 3.30 eV, and without phonons nothing is absorbed between the two.", "The transition across r²SCAN+rVV10's least direct gap, at a point near k = (0, 0.21, 0.5), is allowed: its Kane energy 2|p|²/m is 3.23 eV, as a mean over polarisations.", "Some polarisation reaches 1 per μm at 3.62 eV, and at 4.35 eV all of them do, a spread of 0.74 eV. The first polarisation lies along c and the last perpendicular to the bc plane, 89° apart.", "Up to 11 eV, the mean ε₂, smoothed by 0.1 eV, has a peak of 7.1 at 5.6 eV.", "The mean indices, the absorption, its onsets and the efficiency are from n and k averaged over the three principal polarisations, whose permittivities are the eigenvalues of the complex tensor. The electronic permittivity is the mean of those eigenvalues in the static limit, and so needn't be the mean index squared.", "The remaining notes are on the crystal's structure and ground state.", "The crystal's relaxation moved far from the starting structure."]}, "run_times": {"this_property": ["HSE06 single point with band energies (6 atoms, 72 k-points, bands at 7 k-points): 8 s on 16 vCPUs (AMD EPYC).", "r²SCAN+rVV10 single point with independent-particle optics (6 atoms, 120 k-points, 60-point k-mesh for the optics, 55 bands, k·p interpolation between the k-points): 29 s on 4 vCPUs (Intel Xeon).", "r²SCAN+rVV10 single point with independent-particle optics (6 atoms, 120 k-points, 1 k-point for the optics, 13 empty bands): 25 s on 4 vCPUs (Intel Xeon).", "Together these used 5.7 vCPU-minutes."]}}